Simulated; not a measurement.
{"formula": "Bi2Se2ICl", "space_group": "P3m1", "property": "refractive index and optical absorption", "method": {"name": "r²SCAN with spin–orbit coupling, by independent particles, with the shift that would give HSE06's gap without the coupling, and without excitons, local fields or phonons", "program": "dft", "known_error": "In our tests it missed 15 measured gaps of compounds of Tl, Pb or Bi by 0.4 eV on average, mostly too low, and eight refractive indices were 4% too high."}, "notes": ["Each transition is smeared by 0.1 eV, which limits how well an onset is placed.", "Local fields would lower the index and the absorption most for light polarised perpendicular to its layers. In our tests on four layered semiconductors, that index less the one within the layers was 0.2 to 0.6 too high, so a large birefringence may be half the real one, and a small one many times too small or of the wrong sign.", "The remaining notes are on the crystal's structure and ground state.", "The ground state's two gaps alone don't show whether spin–orbit coupling has inverted the bands.", "Without spin–orbit coupling, the gap in r²SCAN+rVV10 of a compound of Pb, Bi or Po can be far wider than the real one, as it is in PbTe and Bi₂Te₃.", "With spin–orbit coupling a gap in r²SCAN+rVV10 is usually too narrow, unless the bands are inverted, so it needn't be nearer the real one than the gap without."], "caution": "Some of these results are doubtful; see the notes after them.", "structure": {"cell": {"a": 4.159, "c": 12.87}, "sites": [["Bi", "1a", 0, 0, 0], ["Bi", "1b", "1/3", "2/3", 0.4663], ["Se", "1a", 0, 0, 0.3485], ["Se", "1b", "1/3", "2/3", 0.8809], ["I", "1c", "2/3", "1/3", 0.6357], ["Cl", "1c", "2/3", "1/3", 0.131]], "relaxed_in": "r²SCAN+rVV10", "starting_structure": "a calculated one from the Open Quantum Materials Database"}, "values": {"refractive_index_at_long_wavelengths": 3.22, "electronic_permittivity": 10.4, "refractive_index_at_589_nm": 3.58, "refractive_index_at_589_nm_by_polarisation": {"across c": 3.69, "along c": 3.37}, "birefringence_at_long_wavelengths": 0.401, "birefringence_at_589_nm": 0.312, "abbe_number": null, "onset_of_direct_absorption_at_1_per_μm_eV": 0.93, "onset_above_band_gap_eV": 0.05, "onset_of_direct_absorption_at_10_per_μm_eV": 1.74, "direct_absorption_at_589_nm_per_μm": 14, "efficiency_of_an_ideal_solar_cell_0.5_μm_thick_by_direct_absorption_percent": 26.7}, "ground_state": {"method": "r²SCAN+rVV10", "program": "dft", "energy_above_hull_meV_per_atom": 19, "magnetic_order": "none"}, "notes_on_the_results": {"notes": ["Every transition is moved up by 0.28 eV, which without the coupling would make the least direct gap 1.68 eV, as in HSE06. The coupling narrows r²SCAN's least direct gap by 0.75 eV, to 0.65 eV, which the shift makes 0.93 eV. It narrows r²SCAN's band gap by 0.70 eV, and the same change turns the 1.57 eV in HSE06 into 0.88 eV.", "Some polarisation reaches 1 per μm at 0.93 eV, and at 1.24 eV all of them do, a spread of 0.31 eV. By axis, it is first reached at 0.93 eV across c and 1.24 eV along c.", "Up to 8 eV, the mean ε₂, smoothed by 0.1 eV, has peaks of 13 at 3.2 eV and 11 at 4.6 eV.", "Light of 589 nm lies above the direct gap, so the index there is the real part of a complex one, which we haven't tested and which can change fast with the wavelength. The mean index rises by 0.1268 from 656 to 486 nm, for an Abbe number of 20.4, which doesn't count, since the crystal absorbs at or near those wavelengths.", "Sunlight (AM1.5G) offers 52.1 mA/cm² above the band gap of 0.88 eV, of which a film 500 nm thick on a mirror, with no reflection at its front, absorbs 49.0 by direct transitions. With only the radiative loss of a perfect absorber with that gap, a film's efficiency would be 26.7%.", "Without the coupling, by the same functional and shift, absorption would reach 1 per μm at 1.79 eV, which is 0.22 eV above its band gap of 1.57 eV; the spread between polarisations would be 0.15 eV; at 589 nm the absorption would be 1.5 per μm and the index 3.41; a film's efficiency would be 21.9%."]}, "run_times": {"this_property": ["r²SCAN single point, 2 runs (6 atoms): 9 s (72 k-points) and 16 s (225 k-points) on 4 vCPUs (Intel Xeon).", "r²SCAN single point with band energies, 3 runs (6 atoms, 72 k-points): from 10 s (bands at 58 k-points) to 14 s (bands at 21 k-points) on 4 vCPUs, summing to 35 s.", "HSE06 single point with band energies (6 atoms, 144 k-points, bands at 2 k-points): 75 s on 16 vCPUs (Intel Xeon).", "r²SCAN+SOC single point with band energies (6 atoms, 72 k-points, with a search for the band edges over many further k-points): 6 s on 16 vCPUs (Intel Xeon).", "r²SCAN+SOC single point with independent-particle optics (6 atoms, 400 k-points, 10,800-point k-mesh for the optics, 154 bands): 8.6 min on 16 vCPUs (AMD EPYC).", "r²SCAN single point with independent-particle optics (6 atoms, 400 k-points, 10,800-point k-mesh for the optics, 77 bands): 81 s on 16 vCPUs (Intel Xeon).", "r²SCAN single point with independent-particle optics (6 atoms, 144 k-points, 77 bands, k·p interpolation between the k-points): 17 s on 4 vCPUs (AMD EPYC).", "Together these used 3.1 vCPU-hours."]}}